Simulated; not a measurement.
{"formula": "Ba2SrAs", "space_group": "R3m", "property": "electric field gradients and quadrupole couplings", "method": {"name": "r²SCAN+rVV10", "program": "dft", "known_error": "These runs use the DFT code's usual PAW data, as the ground state did."}, "notes": ["The gradients are for atoms at rest. Vzz is the tensor's principal value of largest size. A coupling is the size of eQVzz/h, for the isotope's tabulated quadrupole moment Q (Stone, IAEA, INDC(NDS)-0833, 2021). A site's number counts its element's sites in the structure's order.", "The gradients are those of the magnetic state, whose order, uneven filling of the orbitals or slight distortion can give a site a gradient or an asymmetry that the structure's symmetry forbids. Where it makes a site's atoms differ, the largest is given. An NQR line leaves out the hyperfine field of that order, which would split it."], "caution": "Some of these results are doubtful; see the notes after them.", "values": {"sites": {"Ba1": {"Vzz_1e21_V_per_m2": -0.06, "asymmetry": 0.0, "isotope": "137Ba", "quadrupole_coupling_size_MHz": 0.368, "highest_NQR_line_MHz": 0.184}, "Ba2": {"Vzz_1e21_V_per_m2": 0.78, "asymmetry": 0.0, "isotope": "137Ba", "quadrupole_coupling_size_MHz": 4.44, "highest_NQR_line_MHz": 2.22}, "Sr": {"Vzz_1e21_V_per_m2": 0.57, "asymmetry": 0.0, "isotope": "87Sr", "quadrupole_coupling_size_MHz": 4.19, "highest_NQR_line_MHz": 0.698}, "As": {"Vzz_1e21_V_per_m2": 3.75, "asymmetry": 0.0, "Vzz_axis": "along c", "isotope": "75As", "quadrupole_coupling_size_MHz": 28.2, "highest_NQR_line_MHz": 14.1}}}, "structure": {"cell": {"a": 4.648, "c": 34.087}, "sites": [["Ba", "3a", 0, 0, 0], ["Ba", "3a", 0, 0, 0.2299], ["Sr", "3a", 0, 0, 0.4498], ["As", "3a", 0, 0, 0.6147]], "relaxed_in": "r²SCAN+rVV10", "starting_structure": "a calculated one from the Alexandria database"}, "ground_state": {"method": "r²SCAN+rVV10", "program": "dft", "energy_above_hull_meV_per_atom": 82, "magnetic_order": "ferromagnetic"}, "notes_on_the_results": {"notes": ["At Ba1, Ba2 and Sr, a coarser mesh of k-points may change the gradient by up to a quarter, or by 0.04 × 10²¹ V/m² where it is small.", "The remaining notes are on the crystal's structure and ground state.", "DFT often gives a metal weak moments that the real one lacks, so this one's may not be real."]}, "run_times": {"this_property": ["r²SCAN+rVV10 single point with electric field gradients (4 atoms, 5,776 k-points, spin-polarised): 2.0 min on 16 vCPUs (Intel Xeon).", "r²SCAN+rVV10 single point with electric field gradients on a coarser k-mesh as a check (4 atoms, 2,700 k-points, spin-polarised): 3.8 min on 4 vCPUs (Intel Xeon).", "Together these used 48 vCPU-minutes."]}}